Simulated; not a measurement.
{"series": "A surface atom desorbs with its end groups (the atom's end groups: Br₂; the atom's bonds to the solid: 2; the earlier steps: 1 × HBr; what leaves with it: Br₂)", "what_changes": "the surface and its site", "about": "These values are gathered from the members' own records, and the series may have further members that aren't given here. A pair of members is compared in the methods that have both. The methods disagree on it if two put it in opposite orders, each by more than any stated margin, and it's otherwise too close to tell if one is within that margin. Signs are counted likewise. A percentage is null where the mean size is within the margin. Agreement between methods doesn't show that they're right.", "quantities": [{"quantity": "the barrier from the lowest earlier minimum on the surface to the saddle, in eV", "methods_and_checks": [{"for": ["Si(100)-(2×1), with one Br on each dimer atom; site 1; (*Si)₂SiBr₂"], "about": "Plane-wave PAW DFT on slabs in the DFT code, with no zero-point terms. A learned potential proposed the structures, r²SCAN+rVV10 converged them, and any other method is a single point on those. Against seven measured activation energies of eliminations from silanes, halodisilanes and germanes in the gas, r²SCAN+rVV10 with zero-point terms was off by 0.18 eV on average (8%), and missed our mark on the changes between like reactions (0.28 eV off, or about 100% of their mean size). On those molecules ωB97M-V (7%) and CCSD(T) (5%) met our marks. Taking SiF₂, SiCl₂, GeCl₂ or GeBr₂ out of a whole dimer on a perfect (100) terrace needed about twice the energy that their measured desorption temperatures imply (2.1 eV or 93% more, for an assumed prefactor of 10¹⁴ per second), which missed our mark, so a real face probably loses them by another route. RPBE has no dispersion term, so can put a state that dispersion binds, as it does a large adsorbed molecule, far too high. The methods' agreement is therefore also counted without it. A value “on a cluster” is a hybrid's on the slab, corrected to the named method on a cluster that is cut from it, and so isn't independent of that hybrid's."}, {"for": ["Si(111), with one Br on each top Si atom; site 1; (*Si)₂SiBr₂"], "about": "Plane-wave PAW DFT on slabs in the DFT code, with no zero-point terms. A learned potential proposed the structures, r²SCAN+rVV10 converged them, and any other method is a single point on those. Against seven measured activation energies of eliminations from silanes, halodisilanes and germanes in the gas, r²SCAN+rVV10 with zero-point terms was off by 0.18 eV on average (8%), and missed our mark on the changes between like reactions (0.28 eV off, or about 100% of their mean size). On those molecules ωB97M-V (7%) and CCSD(T) (5%) met our marks. Taking SiF₂, SiCl₂, GeCl₂ or GeBr₂ out of a whole dimer on a perfect (100) terrace needed about twice the energy that their measured desorption temperatures imply (2.1 eV or 93% more, for an assumed prefactor of 10¹⁴ per second), which missed our mark, so a real face probably loses them by another route. RPBE has no dispersion term, so can put a state that dispersion binds, as it does a large adsorbed molecule, far too high. The methods' agreement is therefore also counted without it."}], "members": [{"member": "Si(100)-(2×1), with one Br on each dimer atom; site 1; (*Si)₂SiBr₂", "note": "Its own record lists a doubt. Its layer is crowded, and the value includes that strain or its relief.", "r²SCAN+rVV10": 1.91, "HSE06-D3(BJ)": 1.96, "rev-vdW-DF2": 1.5, "RPBE": 1.21, "ωB97M-V on a cluster": 2.02}, {"member": "Si(111), with one Br on each top Si atom; site 1; (*Si)₂SiBr₂", "note": "Its own record lists a doubt. Its layer is crowded, and the value includes that strain or its relief.", "r²SCAN+rVV10": 0.92, "HSE06-D3(BJ)": 1.09, "rev-vdW-DF2": 0.62, "RPBE": 0.43}], "agreement": {"margin": 0.03, "all methods but RPBE and ωB97M-V on a cluster": {"on_each_member's_sign": {"agree": 2, "disagree": 0}, "on_each_pair's_order": {"agree": 1, "disagree": 0}}, "all methods": {"on_each_member's_sign": {"agree": 2, "disagree": 0}, "on_each_pair's_order": {"agree": 1, "disagree": 0}}, "HSE06-D3(BJ) against r²SCAN+rVV10": {"on_each_member's_sign": {"agree": 2, "disagree": 0}, "on_each_pair's_order": {"agree": 1, "disagree": 0}, "mean_difference": 0.11, "mean_absolute_difference_as_percent_of_the_mean_size": 7.8, "mean_absolute_difference_in_changes_between_members_as_percent_of_their_mean_size": 12.1}, "rev-vdW-DF2 against r²SCAN+rVV10": {"on_each_member's_sign": {"agree": 2, "disagree": 0}, "on_each_pair's_order": {"agree": 1, "disagree": 0}, "mean_difference": -0.355, "mean_absolute_difference_as_percent_of_the_mean_size": 25.1, "mean_absolute_difference_in_changes_between_members_as_percent_of_their_mean_size": 11.1}, "RPBE against r²SCAN+rVV10": {"on_each_member's_sign": {"agree": 2, "disagree": 0}, "on_each_pair's_order": {"agree": 1, "disagree": 0}, "mean_difference": -0.595, "mean_absolute_difference_as_percent_of_the_mean_size": 42.0, "mean_absolute_difference_in_changes_between_members_as_percent_of_their_mean_size": 21.2}}}, {"quantity": "the largest rise on the whole way from the reactants to the products, any desorption included, in eV", "methods_and_checks": [{"for": ["Si(100)-(2×1), with one Br on each dimer atom; site 1; (*Si)₂SiBr₂"], "about": "Plane-wave PAW DFT on slabs in the DFT code, with no zero-point terms. A learned potential proposed the structures, r²SCAN+rVV10 converged them, and any other method is a single point on those. Against seven measured activation energies of eliminations from silanes, halodisilanes and germanes in the gas, r²SCAN+rVV10 with zero-point terms was off by 0.18 eV on average (8%), and missed our mark on the changes between like reactions (0.28 eV off, or about 100% of their mean size). On those molecules ωB97M-V (7%) and CCSD(T) (5%) met our marks. Taking SiF₂, SiCl₂, GeCl₂ or GeBr₂ out of a whole dimer on a perfect (100) terrace needed about twice the energy that their measured desorption temperatures imply (2.1 eV or 93% more, for an assumed prefactor of 10¹⁴ per second), which missed our mark, so a real face probably loses them by another route. RPBE has no dispersion term, so can put a state that dispersion binds, as it does a large adsorbed molecule, far too high. The methods' agreement is therefore also counted without it. A value “on a cluster” is a hybrid's on the slab, corrected to the named method on a cluster that is cut from it, and so isn't independent of that hybrid's."}, {"for": ["Si(111), with one Br on each top Si atom; site 1; (*Si)₂SiBr₂"], "about": "Plane-wave PAW DFT on slabs in the DFT code, with no zero-point terms. A learned potential proposed the structures, r²SCAN+rVV10 converged them, and any other method is a single point on those. Against seven measured activation energies of eliminations from silanes, halodisilanes and germanes in the gas, r²SCAN+rVV10 with zero-point terms was off by 0.18 eV on average (8%), and missed our mark on the changes between like reactions (0.28 eV off, or about 100% of their mean size). On those molecules ωB97M-V (7%) and CCSD(T) (5%) met our marks. Taking SiF₂, SiCl₂, GeCl₂ or GeBr₂ out of a whole dimer on a perfect (100) terrace needed about twice the energy that their measured desorption temperatures imply (2.1 eV or 93% more, for an assumed prefactor of 10¹⁴ per second), which missed our mark, so a real face probably loses them by another route. RPBE has no dispersion term, so can put a state that dispersion binds, as it does a large adsorbed molecule, far too high. The methods' agreement is therefore also counted without it."}], "members": [{"member": "Si(100)-(2×1), with one Br on each dimer atom; site 1; (*Si)₂SiBr₂", "note": "Its own record lists a doubt. Its layer is crowded, and the value includes that strain or its relief.", "r²SCAN+rVV10": 2.32, "HSE06-D3(BJ)": 2.72, "rev-vdW-DF2": 1.83, "RPBE": 1.21, "ωB97M-V on a cluster": 2.53}, {"member": "Si(111), with one Br on each top Si atom; site 1; (*Si)₂SiBr₂", "note": "Its own record lists a doubt. Its layer is crowded, and the value includes that strain or its relief.", "r²SCAN+rVV10": 0.92, "HSE06-D3(BJ)": 1.33, "rev-vdW-DF2": 0.62, "RPBE": 0.43}], "agreement": {"margin": 0.03, "all methods but RPBE and ωB97M-V on a cluster": {"on_each_member's_sign": {"agree": 2, "disagree": 0}, "on_each_pair's_order": {"agree": 1, "disagree": 0}}, "all methods": {"on_each_member's_sign": {"agree": 2, "disagree": 0}, "on_each_pair's_order": {"agree": 1, "disagree": 0}}, "HSE06-D3(BJ) against r²SCAN+rVV10": {"on_each_member's_sign": {"agree": 2, "disagree": 0}, "on_each_pair's_order": {"agree": 1, "disagree": 0}, "mean_difference": 0.405, "mean_absolute_difference_as_percent_of_the_mean_size": 25.0, "mean_absolute_difference_in_changes_between_members_as_percent_of_their_mean_size": 0.7}, "rev-vdW-DF2 against r²SCAN+rVV10": {"on_each_member's_sign": {"agree": 2, "disagree": 0}, "on_each_pair's_order": {"agree": 1, "disagree": 0}, "mean_difference": -0.395, "mean_absolute_difference_as_percent_of_the_mean_size": 24.4, "mean_absolute_difference_in_changes_between_members_as_percent_of_their_mean_size": 13.6}, "RPBE against r²SCAN+rVV10": {"on_each_member's_sign": {"agree": 2, "disagree": 0}, "on_each_pair's_order": {"agree": 1, "disagree": 0}, "mean_difference": -0.8, "mean_absolute_difference_as_percent_of_the_mean_size": 49.4, "mean_absolute_difference_in_changes_between_members_as_percent_of_their_mean_size": 44.3}}}, {"quantity": "the reaction energy, in eV", "methods_and_checks": [{"for": ["Si(100)-(2×1), with one Br on each dimer atom; site 1; (*Si)₂SiBr₂"], "about": "Plane-wave PAW DFT on slabs in the DFT code, with no zero-point terms. A learned potential proposed the structures, r²SCAN+rVV10 converged them, and any other method is a single point on those. Against seven measured activation energies of eliminations from silanes, halodisilanes and germanes in the gas, r²SCAN+rVV10 with zero-point terms was off by 0.18 eV on average (8%), and missed our mark on the changes between like reactions (0.28 eV off, or about 100% of their mean size). On those molecules ωB97M-V (7%) and CCSD(T) (5%) met our marks. Taking SiF₂, SiCl₂, GeCl₂ or GeBr₂ out of a whole dimer on a perfect (100) terrace needed about twice the energy that their measured desorption temperatures imply (2.1 eV or 93% more, for an assumed prefactor of 10¹⁴ per second), which missed our mark, so a real face probably loses them by another route. RPBE has no dispersion term, so can put a state that dispersion binds, as it does a large adsorbed molecule, far too high. The methods' agreement is therefore also counted without it. A value “on a cluster” is a hybrid's on the slab, corrected to the named method on a cluster that is cut from it, and so isn't independent of that hybrid's."}, {"for": ["Si(111), with one Br on each top Si atom; site 1; (*Si)₂SiBr₂"], "about": "Plane-wave PAW DFT on slabs in the DFT code, with no zero-point terms. A learned potential proposed the structures, r²SCAN+rVV10 converged them, and any other method is a single point on those. Against seven measured activation energies of eliminations from silanes, halodisilanes and germanes in the gas, r²SCAN+rVV10 with zero-point terms was off by 0.18 eV on average (8%), and missed our mark on the changes between like reactions (0.28 eV off, or about 100% of their mean size). On those molecules ωB97M-V (7%) and CCSD(T) (5%) met our marks. Taking SiF₂, SiCl₂, GeCl₂ or GeBr₂ out of a whole dimer on a perfect (100) terrace needed about twice the energy that their measured desorption temperatures imply (2.1 eV or 93% more, for an assumed prefactor of 10¹⁴ per second), which missed our mark, so a real face probably loses them by another route. RPBE has no dispersion term, so can put a state that dispersion binds, as it does a large adsorbed molecule, far too high. The methods' agreement is therefore also counted without it."}], "members": [{"member": "Si(100)-(2×1), with one Br on each dimer atom; site 1; (*Si)₂SiBr₂", "note": "Its own record lists a doubt. Its layer is crowded, and the value includes that strain or its relief.", "r²SCAN+rVV10": 2.32, "HSE06-D3(BJ)": 2.72, "rev-vdW-DF2": 1.83, "RPBE": 0.36, "ωB97M-V on a cluster": 2.53}, {"member": "Si(111), with one Br on each top Si atom; site 1; (*Si)₂SiBr₂", "note": "Its own record lists a doubt. Its layer is crowded, and the value includes that strain or its relief.", "r²SCAN+rVV10": 0.84, "HSE06-D3(BJ)": 1.33, "rev-vdW-DF2": 0.4, "RPBE": -1.29}], "agreement": {"margin": 0.03, "all methods but RPBE and ωB97M-V on a cluster": {"on_each_member's_sign": {"agree": 2, "disagree": 0}, "on_each_pair's_order": {"agree": 1, "disagree": 0}}, "all methods": {"on_each_member's_sign": {"agree": 1, "disagree": 1}, "on_each_pair's_order": {"agree": 1, "disagree": 0}}, "HSE06-D3(BJ) against r²SCAN+rVV10": {"on_each_member's_sign": {"agree": 2, "disagree": 0}, "on_each_pair's_order": {"agree": 1, "disagree": 0}, "mean_difference": 0.445, "mean_absolute_difference_as_percent_of_the_mean_size": 28.2, "mean_absolute_difference_in_changes_between_members_as_percent_of_their_mean_size": 6.1}, "rev-vdW-DF2 against r²SCAN+rVV10": {"on_each_member's_sign": {"agree": 2, "disagree": 0}, "on_each_pair's_order": {"agree": 1, "disagree": 0}, "mean_difference": -0.465, "mean_absolute_difference_as_percent_of_the_mean_size": 29.4, "mean_absolute_difference_in_changes_between_members_as_percent_of_their_mean_size": 3.4}, "RPBE against r²SCAN+rVV10": {"on_each_member's_sign": {"agree": 1, "disagree": 1}, "on_each_pair's_order": {"agree": 1, "disagree": 0}, "mean_difference": -2.04, "mean_absolute_difference_as_percent_of_the_mean_size": 129.4, "mean_absolute_difference_in_changes_between_members_as_percent_of_their_mean_size": 11.5}}}]}